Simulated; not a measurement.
{"formula": "Cs2ZnO2", "space_group": "P2_1/c", "property": "electric field gradients and quadrupole couplings", "method": {"name": "r²SCAN", "program": "dft", "known_error": "In our tests on 74 crystals, 83 quadrupole couplings of various elements lay typically 10% from the measured ones, and within 25% four times in five, though small ones can be far off."}, "notes": ["The gradients are for atoms at rest. Vzz is the tensor's principal value of largest size. A coupling is the size of eQVzz/h, for the isotope's tabulated quadrupole moment Q (Stone, IAEA, INDC(NDS)-0833, 2021). A site's number counts its element's sites in the structure's order.", "The remaining notes are on the crystal's structure and ground state.", "The gap of an oxide of Zn, Cd, In or tetravalent Sn in r²SCAN is often half the real one."], "caution": "Some of these results are doubtful; see the notes after them.", "values": {"sites": {"Cs1": {"Vzz_1e21_V_per_m2": 9.35, "asymmetry": 0.6, "isotope": "133Cs", "quadrupole_coupling_size_MHz": 0.775, "highest_NQR_line_MHz": 0.16}, "Cs2": {"Vzz_1e21_V_per_m2": -12.4, "asymmetry": 0.85, "isotope": "133Cs", "quadrupole_coupling_size_MHz": 1.03, "highest_NQR_line_MHz": 0.203}, "Cs3": {"Vzz_1e21_V_per_m2": 12.5, "asymmetry": 0.77, "isotope": "133Cs", "quadrupole_coupling_size_MHz": 1.04, "highest_NQR_line_MHz": 0.208}, "Cs4": {"Vzz_1e21_V_per_m2": 13.3, "asymmetry": 0.27, "isotope": "133Cs", "quadrupole_coupling_size_MHz": 1.1, "highest_NQR_line_MHz": 0.235}, "Zn1": {"Vzz_1e21_V_per_m2": -4.41, "asymmetry": 0.49, "Vzz_axis": "at 47° to its shortest bond (to O)", "isotope": "67Zn", "quadrupole_coupling_size_MHz": 13.0, "highest_NQR_line_MHz": 3.74}, "Zn2": {"Vzz_1e21_V_per_m2": 19.2, "asymmetry": 0.4, "Vzz_axis": "at 88° to its shortest bond (to O)", "isotope": "67Zn", "quadrupole_coupling_size_MHz": 56.6, "highest_NQR_line_MHz": 16.5}, "O1": {"Vzz_1e21_V_per_m2": -3.41, "asymmetry": 0.9, "isotope": "17O", "quadrupole_coupling_size_MHz": 2.11, "highest_NQR_line_MHz": 0.568}, "O2": {"Vzz_1e21_V_per_m2": -4.15, "asymmetry": 0.13, "isotope": "17O", "quadrupole_coupling_size_MHz": 2.57, "highest_NQR_line_MHz": 0.768}, "O3": {"Vzz_1e21_V_per_m2": 3.75, "asymmetry": 0.65, "isotope": "17O", "quadrupole_coupling_size_MHz": 2.32, "highest_NQR_line_MHz": 0.651}, "O4": {"Vzz_1e21_V_per_m2": 6.92, "asymmetry": 0.11, "isotope": "17O", "quadrupole_coupling_size_MHz": 4.29, "highest_NQR_line_MHz": 1.28}}}, "structure": {"cell": {"a": 9.866, "b": 6.62, "c": 16.411, "beta": 117.3}, "sites": [["Cs", "4e", 0.0716, 0.0761, 0.1207], ["Cs", "4e", 0.1778, 0.5895, 0.2593], ["Cs", "4e", 0.3554, 0.6748, 0.5239], ["Cs", "4e", 0.4255, 0.1391, 0.6617], ["Zn", "4e", 0.0851, 0.0553, 0.4599], ["Zn", "4e", 0.2536, 0.1326, 0.3721], ["O", "4e", 0.1186, 0.588, 0.8614], ["O", "4e", 0.1302, 0.6175, 0.069], ["O", "4e", 0.2287, 0.2235, 0.9677], ["O", "4e", 0.3556, 0.1905, 0.3053]], "relaxed_in": "r²SCAN", "starting_structure": "a calculated one from the Materials Project"}, "ground_state": {"method": "r²SCAN", "program": "dft", "energy_above_hull_meV_per_atom": 0, "magnetic_order": "none"}, "notes_on_the_results": {"notes": ["Where the asymmetry is near 1, Vzz's sign and axis say little."]}, "run_times": {"this_property": ["r²SCAN single point with electric field gradients (40 atoms, 50 k-points): 51 s on 16 vCPUs (AMD EPYC)."]}}